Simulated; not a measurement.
{"formula": "PtSb2", "space_group": "Pa-3", "property": "the elastic constants, and the bulk, shear and Young's moduli", "method": {"name": "small strains, starting from the crystal as relaxed in PBEsol", "program": "our DFT code", "run_in": "PBEsol", "as_run": ["Our DFT code strained the relaxed crystal, in PBEsol."], "in_general": "The cell is strained slightly along each independent direction, its atoms are relaxed, and the elastic constants are read from the stresses, in the ground state's own method and magnetic order. The moduli are Hill's means for a dense polycrystal at 0 K. They say how a perfect crystal gives at first, and nothing of when it yields or breaks. Our DFT code, VASP or ABINIT gives the forces and stresses, and our own scripts fit the constants to them. Outside our DFT code they also relax the atoms, and they correct VASP's stress for its cutoff."}, "notes": ["Our DFT code strained the relaxed crystal, in PBEsol."], "structure": {"cell": {"a": 6.463}, "sites": [["Pt", "4a", 0, 0, 0], ["Sb", "8c", 0.3745, 0.3745, 0.3745]], "relaxed_in": "PBEsol", "starting_structure": "a measured one from the Crystallography Open Database"}, "values": {"bulk_modulus_in_GPa": 121, "shear_modulus_in_GPa": 63, "Young's_modulus_in_GPa": 161}, "notes_on_the_results": {"notes": ["Elastic constants in GPa (atoms relaxed under strains of about 2%): C₁₁ = 238, C₁₂ = 62.0, C₄₄ = 50.3.", "A polycrystal, by Hill's mean: bulk modulus 121 GPa, shear modulus 63.1 GPa, Young's modulus 161 GPa, Poisson's ratio 0.28."]}, "run_times": {"this_calculation": ["Our DFT code, PBEsol relaxation in a fixed cell for the elastic constants, 2 runs (12 atoms, 11×11×11 k-mesh, 4 steps): 3.1 min each on 16 vCPUs (Intel Xeon)."]}}